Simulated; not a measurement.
{"formula": "Eu2ZnGa", "space_group": "Fm-3m", "property": "Bader charges", "method": {"name": "r²SCAN, with Bader's analysis of the density", "program": "our DFT code", "known_error": "In our tests on over 100 crystals, our DFT code's and VASP's mean charges of an element differed by 0.01 e in the median, and by about 0.3 e at most, in perchlorates, where our DFT code's match a calculation with all the electrons."}, "notes": ["A Bader charge is not an oxidation state: in a salt it's usually smaller, and in an alloy it also counts how the atoms share the space.", "Our own script averages the atoms' charges, and gives any maximum of the density on a bond between two like atoms of a non-metal or metalloid to those atoms.", "Electrons between the atoms, as in an electride, count as an atom's unless the density has a maximum there.", "The remaining notes are on the crystal's structure and ground state.", "r²SCAN puts Eu's filled 4f levels too high, which narrows the gap of a compound of divalent Eu or closes it, and its volume can be 5% too small.", "r²SCAN can choose the wrong magnetic order in a metal."], "caution": "The crystal's structure or ground state is in some doubt; see the notes after the results.", "structure": {"cell": {"a": 7.454}, "sites": [["Eu", "8c", 0.25, 0.25, 0.25], ["Zn", "4a", 0, 0, 0], ["Ga", "4b", 0.5, 0.5, 0.5]], "relaxed_in": "r²SCAN", "starting_structure": "a calculated one from the Materials Project"}, "values": {"mean_charges_e": {"Eu": 1.13, "Zn": -0.92, "Ga": -1.34}, "mean_basin_volumes_Å3": {"Eu": 22.1, "Zn": 27.6, "Ga": 31.9}}, "ground_state": {"method": "r²SCAN", "program": "our DFT code", "energy_above_hull_meV_per_atom": 3, "magnetic_order": "antiferromagnetic"}, "notes_on_the_results": {"notes": ["The remaining notes are on the crystal's structure and ground state.", "In its magnetic order, a distortion strains the crystal by up to 0.7%, which is averaged out in the structure that is given."]}, "run_times": {"this_property": ["Our DFT code, r²SCAN single point with Bader charges (8 atoms, 490 k-points, spin-polarised): 68 s on 4 vCPUs (Intel Xeon)."]}}